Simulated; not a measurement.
{"formula": "CdBe2Se3", "space_group": "Fdd2", "property": "electric field gradients and quadrupole couplings", "method": {"name": "r²SCAN", "program": "dft", "known_error": "In our tests on 74 crystals, 83 quadrupole couplings of various elements lay typically 10% from the measured ones, and within 25% four times in five, though small ones can be far off."}, "notes": ["The gradients are for atoms at rest. Vzz is the tensor's principal value of largest size. A coupling is the size of eQVzz/h, for the isotope's tabulated quadrupole moment Q (Stone, IAEA, INDC(NDS)-0833, 2021). A site's number counts its element's sites in the structure's order.", "The remaining notes are on the crystal's structure and ground state.", "The gap in r²SCAN is typically 20 to 30% too narrow, by our tests."], "caution": "Some of these results are doubtful; see the notes after them.", "structure": {"cell": {"a": 7.817, "b": 23.376, "c": 10.769}, "sites": [["Cd", "16b", 0.0056, 0.172, 0], ["Be", "8a", 0, 0, 0.0007], ["Be", "8a", 0, 0, 0.4989], ["Be", "16b", 0.0016, 0.1649, 0.4972], ["Se", "16b", 0.0033, 0.2635, 0.1389], ["Se", "16b", 0.0268, 0.4243, 0.6218], ["Se", "16b", 0.0283, 0.082, 0.6102]], "relaxed_in": "r²SCAN", "starting_structure": "a calculated one from the Alexandria database"}, "values": {"sites": {"Cd": {"Vzz_1e21_V_per_m2": 2.97, "asymmetry": 0.03}, "Be1": {"Vzz_1e21_V_per_m2": -0.098, "asymmetry": 0.13, "Vzz_axis": "at 36° to its shortest bond (to Se)", "isotope": "9Be", "quadrupole_coupling_size_MHz": 0.125, "highest_NQR_line_MHz": 0.063}, "Be2": {"Vzz_1e21_V_per_m2": -0.133, "asymmetry": 0.98, "isotope": "9Be", "quadrupole_coupling_size_MHz": 0.17, "highest_NQR_line_MHz": 0.098}, "Be3": {"Vzz_1e21_V_per_m2": -0.104, "asymmetry": 0.42, "Vzz_axis": "at 32° to its shortest bond (to Se)", "isotope": "9Be", "quadrupole_coupling_size_MHz": 0.134, "highest_NQR_line_MHz": 0.069}, "Se1": {"Vzz_1e21_V_per_m2": 2.65, "asymmetry": 0.83}, "Se2": {"Vzz_1e21_V_per_m2": 2.04, "asymmetry": 0.43}, "Se3": {"Vzz_1e21_V_per_m2": -1.41, "asymmetry": 0.61}}}, "ground_state": {"method": "r²SCAN", "program": "dft", "energy_above_hull_meV_per_atom": 52, "magnetic_order": "none"}, "notes_on_the_results": {"notes": ["Where the asymmetry is near 1, Vzz's sign and axis say little."]}, "run_times": {"this_property": ["r²SCAN single point with electric field gradients (24 atoms, 96 k-points): 20 s on 16 vCPUs (AMD EPYC)."]}}